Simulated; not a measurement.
{"formula": "BaMgF4", "space_group": "Cmc2_1", "property": "the electronic and static permittivities, Born charges and optical vibrations at Γ", "method": {"name": "the dielectric response, starting from the crystal as relaxed in PBE", "program": "our DFT code", "run_in": "PBE", "as_run": ["Our DFT code calculated the response to a field and the vibrations at Γ by perturbation theory in PBE, for the relaxed crystal."], "by_quantity": ["birefringence: PBE, of the electrons alone, at long wavelengths; in size", "refractive index: PBE, of the electrons alone, at long wavelengths"], "in_general": "Perturbation theory gives the electronic permittivity and, except in most magnets, the Born charges. Where it can't take the ground state's functional, another stands in. Harmonic vibrations give the ions' part. Against measurements, r²SCAN's electronic permittivity was typically 5% off (HSE06's 2%), at worst 31% high or 66% low, and the top frequency 3%. Across 120 crystals, r²SCAN's static permittivity was typically 4% off below 20, and 21% above. Our DFT code gives the electrons' response and force constants. A repeat uses VASP. Our own scripts take slopes where runs give only forces or Berry phases, impose symmetry and sum rules, find the modes, and apply Gonze and Lee's formulas."}, "notes": ["Our DFT code calculated the response to a field and the vibrations at Γ by perturbation theory in PBE, for the relaxed crystal."], "values": {"electronic_permittivity": 2.27, "static_permittivity": 12.7, "refractive_index": 1.507, "birefringence": 0.034, "lowest_optical_vibration_at_Γ_in_cm⁻¹": 46, "highest_vibration_at_Γ_without_the_longitudinal_shift_in_cm⁻¹": 469, "highest_vibration_at_Γ_with_the_longitudinal_shift_in_cm⁻¹": 523}, "structure": {"cell": {"a": 4.146, "b": 14.912, "c": 5.914}, "sites": [["Ba", "4a", 0, 0.1516, 0], ["Mg", "4a", 0, 0.4166, 0.0436], ["F", "4a", 0, 0.0794, 0.5592], ["F", "4a", 0, 0.304, 0.232], ["F", "4a", 0, 0.3392, 0.7733], ["F", "4a", 0, 0.4718, 0.3625]], "relaxed_in": "PBE", "starting_structure": "a measured one from the Crystallography Open Database"}, "notes_on_the_results": {"notes": ["Electronic permittivity ε∞, with the ions held: 2.32 along a, 2.21 along b and 2.29 along c, with a mean of 2.27. Well below the gap and above the vibrations, the mean gives a refractive index of 1.507, and the birefringence is 0.034.", "Born charges in e, as means over directions: Ba +2.62 (principal values +2.28, +2.72 and +2.85), Mg +2.03, F1 −1.13 (principal values −1.32, −1.18 and −0.88), F2 −1.21 (principal values −1.42, −1.21 and −1.00), F3 −1.19 (principal values −1.31, −1.31 and −0.96), F4 −1.12. For a shift and a field along c they are +2.63, +2.09, −1.14, −1.19, −1.31 and −1.09.", "Static permittivity, with the ions free and the cell held: 8.87 along a, 20.3 along b and 9.04 along c, with a mean of 12.7. Of the 10.5 that the ions add to the mean, 4.70 comes from the vibration at 46 cm⁻¹ (kinetic energy 54% Ba and 42% F), 0.97 from that at 146 cm⁻¹ (62% F and 28% Ba) and 0.94 from that at 256 cm⁻¹ (57% Mg and 43% F). The polar vibrations' mean frequency, weighted by what each adds and taken over inverse squares, is 65 cm⁻¹.", "Optical vibrations at Γ, without the longitudinal shift, run from 46 to 469 cm⁻¹, and number 33. The lowest one's kinetic energy is 54% Ba and 42% F, and the highest one's 68% F and 32% Mg. With the field that a long polar wave brings, the highest frequency in any direction is 523 cm⁻¹, and that vibration's kinetic energy is 51% Mg and 48% F."]}, "run_times": {"this_calculation": ["Our DFT code, PBE DFPT Γ-point phonons, permittivity and Born charges with their ground state (12 atoms, 48 k-points): 56 s on 16 vCPUs (Intel Xeon)."]}}